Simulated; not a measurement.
{"film": "hydrogenated amorphous silicon carbide (SiC:H) with 42% H", "gas": "HF", "bond": "Si–CH₃", "reaction": "Si–CH₃ + HF → Si–F + CH₄", "method": "Plane-wave PAW DFT in VASP 6.6.1, at Γ, in fixed periodic cells with one molecule and no spin. The learned potential PET-MAD, with D3(BJ), proposed paths from each bond's roomiest sides, chose the bonds that DFT repeats, and chose the optimiser's steps. r²SCAN+rVV10 converged every minimum and saddle on its own forces at 400 eV, and relaxed down both sides of each saddle. Vibrations, and the energies that an outcome or a doubt quotes, are also at those settings. The other energies are single points at those structures, at 600 eV and with harder PAW datasets for most non-metals, in r²SCAN+rVV10, r²SCAN, rev-vdW-DF2 and PBE0-D3(BJ), of which the last three may prefer other structures. The top and the products were also tried as a triplet and with opposed spins, in r²SCAN+rVV10.", "cells": "The film is modelled by 5 periodic cells, with no surface, which were chosen from 12 for a low energy and a wide gap. Each was built from chosen groups, with no dangling bond, by Wooten, Winer and Weaire's bond switching on our own rough springs, at a chosen 1.95 g/cm³, so its chemistry is assumed, and a deposited film has more defects. The learned potential PET-MAD-S 1.6 then relaxed each, with or without a brief anneal, and kept whichever of 70 or more local disturbances lowered it, and r²SCAN+rVV10 relaxed it to zero stress. This record uses 5 of them, with their atoms relaxed again in VASP.", "atoms_in_a_cell": {"Si": 40, "C": 44, "H": 60}, "check_against_measurements": "These reactions missed our check against the literature, which is thin, and covers only H₂O and H₂ at Si–O, Ge–O, Si–Si and Si–N. With zero-point energies, r²SCAN+rVV10's lowest energies of reaction were 0.5 to 1.6 eV under four measured enthalpies, in silica, a sodium silicate and amorphous silicon, with one sign right. That mean error of 1.1 eV, or 530% of their size, misses both our first mark of 35% and the looser 0.3 eV that replaced it. Looking afterwards, we found each measured value between our lowest and typical ones, so these quickly made cells' most strained bonds are probably weaker than those that such measurements see. Only two of three measured orders were right, as H₂ came out harder to free from silicon than from its nitride. Two barriers met their mark of 25% on average, which says little: H₂'s release from silicon was 36% too high, and SiO₂'s typical barrier for H₂O matched a value that a model only extrapolates from the growth of cracks.", "known_errors": "In 14 such reactions of small molecules, all four functionals put the top too low against CCSD(T), by 0.16 to 0.23 eV on average (12 to 18%). So their agreement doesn't bound the error, and a rate may be 10³ to 10⁴ times too high at 25 °C, though tunnelling would raise the true one. Their energies of reaction were 0.03 to 0.05 eV off (4 to 8%). At 26 bonds in films, none of them a sulphide or selenide, our second DFT code agreed in r²SCAN+rVV10 to about 0.01 eV (1 to 2%). So did a 2×2×2 mesh, but for In₂O₃ and silicon's Si–Si, where it was 0.05 to 0.08 eV higher (3 to 13%). The search can miss the molecule's lowest pose near a bond, which leaves a barrier too low. The rest is by the learned potential. In a cell twice as wide, tops moved by 0.05 eV on average (3%) and products by 0.08 eV (13%), mostly down. The choice of random bonds leaves a typical value unsure by about 0.2 eV (11% of a top, and 27% of an energy of reaction), and a lowest value depends on these cells' few most strained bonds. In eight cases of silicon's compounds with no metal, a search with twice the effort moved no lowest or median top or energy of reaction by over 0.07 eV (7% of their mean size).", "definitions": "The molecule H–Y splits across one of the film's bonds M–X, to give M–Y and X–H. Here M is Si, X is C, and Y is the molecule's F. Energies over the free gas include the strain of making room in a cell of fixed volume, which a surface would spare, and which can outweigh the bonds' own energies in a dense film or for a large molecule. The molecule reacts alone, inside the film. A second molecule, a surface, a charge or a radical can lower the barrier greatly. Other reactions, as where H goes to an atom that isn't bonded to M, weren't searched, and may be easier or end lower. These products too may lie lower once they have moved further apart. The top is the path's highest saddle, and the barrier counts from the lowest minimum found before it, which is usually the intact molecule near the bond or bound to M. Its way through the film to that minimum isn't included, and may be the slower step. The potential also proposed other forms of the molecule and of the products near the path's two ends, and the ways between those and the path weren't followed. The energy of reaction is that of the products' lowest form found, with the molecule that leaves taken to the gas. Where the film relaxed lower once the gas was taken away, energies count from that. Rates are for one bond, by harmonic transition-state theory, with no tunnelling or back reaction. Only the molecule, M, X and X's own H vibrate, none more softly than 60 cm⁻¹. A prefactor goes with the barrier as given, and so holds the zero-point term. The rate at 1 bar is the rate once there times the chance that a molecule is there, in equilibrium with an ideal gas, and free energies have each gas at 1 bar. The film needn't last at these temperatures.", "search": "The cells have 10 such bonds. The potential searched 10 at random. At the random ones it found a saddle at 9 and the molecule splitting at another bond first at 1. Those counts aren't DFT's. At each bond with a barrier the potential then tried eight more poses of the intact molecule, and any in which the film had moved far or settled was passed over. DFT relaxed the lowest if it looked likely to add at least 0.08 eV and a tenth to the barrier, beyond any lasting change of the film at the path's start. ", "summary_eV": {"the lowest top over the free gas": {"r²SCAN+rVV10": 1.1, "r²SCAN": 1.26, "rev-vdW-DF2": 1.08, "PBE0-D3(BJ)": 1.26}, "the barrier at the bond with the lowest top": {"r²SCAN+rVV10": 1.6, "r²SCAN": 1.59, "rev-vdW-DF2": 1.5, "PBE0-D3(BJ)": 1.64}, "the lowest energy of reaction": {"r²SCAN+rVV10": -1.87, "r²SCAN": -2.02, "rev-vdW-DF2": -1.72, "PBE0-D3(BJ)": -1.68}, "a typical top over the free gas": {"r²SCAN+rVV10": 1.58, "r²SCAN": 1.75, "rev-vdW-DF2": 1.55, "PBE0-D3(BJ)": 1.78, "note": "It's over 3 bonds."}, "a typical barrier": {"r²SCAN+rVV10": 1.7, "r²SCAN": 1.71, "rev-vdW-DF2": 1.53, "PBE0-D3(BJ)": 1.79, "note": "It's over 3 bonds."}, "a typical energy of reaction": {"r²SCAN+rVV10": -1.7, "r²SCAN": -1.86, "rev-vdW-DF2": -1.57, "PBE0-D3(BJ)": -1.48, "note": "It's over 3 bonds."}}, "methods_agree_on": {"the sign of the lowest energy of reaction": true, "the sign of a typical energy of reaction": true, "the order of the bonds' tops": true, "the order of their energies of reaction": true}, "bonds": [{"cell": 1, "atoms_M_and_X": [11, 83], "chosen_for": "a low top", "outcome": "The path has one saddle.", "over_the_free_gas_and_the_bare_film_eV": {"before the top": {"r²SCAN+rVV10": -0.5, "r²SCAN": -0.33, "rev-vdW-DF2": -0.42, "PBE0-D3(BJ)": -0.37}, "top": {"r²SCAN+rVV10": 1.1, "r²SCAN": 1.26, "rev-vdW-DF2": 1.08, "PBE0-D3(BJ)": 1.26}, "products": {"r²SCAN+rVV10": -1.83, "r²SCAN": -1.99, "rev-vdW-DF2": -1.74, "PBE0-D3(BJ)": -1.61}}, "barrier_eV": {"r²SCAN+rVV10": 1.6, "r²SCAN": 1.59, "rev-vdW-DF2": 1.5, "PBE0-D3(BJ)": 1.64}, "r²SCAN+rVV10": {"zero-point_energies_to_add_eV": {"before the top": 0.05, "top": -0.03, "products": 0.02}, "top's_imaginary_wavenumber_with_the_rest_of_the_film_held_per_cm": 665, "bare_film": {"M's_neighbours_Å": "C 1.85, C 1.86, C 1.89, C 1.90", "X's_neighbours_Å": "H 1.09, H 1.09, H 1.10, Si 1.85", "angles_at_X_from_M_degrees": [105, 111, 116], "distances_Å": {"M–X": 1.85}, "Bader_charges": {"M": 2.78, "X": -0.76}, "gap_at_Γ_eV": {"r²SCAN+rVV10": 3.16, "PBE0-D3(BJ)": 4.57}}, "before the top": {"distances_Å": {"M–X": 1.85, "M–Y": 3.36, "Y–H": 0.96, "X–H": 4.09}, "Bader_charges": {"M": 2.78, "X": -0.77, "Y": -0.79, "H": 0.71}, "Y's_neighbours_Å": "H 0.96", "gap_at_Γ_eV": {"r²SCAN+rVV10": 3.15, "PBE0-D3(BJ)": 4.57}}, "top": {"distances_Å": {"M–X": 2.13, "M–Y": 2.18, "Y–H": 1.27, "X–H": 1.28}, "Bader_charges": {"M": 2.77, "X": -0.6, "Y": -0.79, "H": 0.4}, "gap_at_Γ_eV": {"r²SCAN+rVV10": 3.13, "PBE0-D3(BJ)": 4.54}}, "products": {"distances_Å": {"M–Y": 1.63}, "Bader_charges": {"M": 2.92, "Y": -0.87}, "Y's_neighbours_Å": "Si 1.63", "gap_at_Γ_eV": {"r²SCAN+rVV10": 3.16, "PBE0-D3(BJ)": 4.58}}, "atoms_about_M_at_the_top_Å": "Si(M) 0.00 0.00 0.00; H(H) 0.40 -0.89 -1.55; C 0.62 1.67 -0.49; C -1.79 -0.20 0.54; C 0.53 -0.63 1.73; C(X) 1.31 -1.45 -0.84; F(Y) -0.54 -0.23 -2.10; H -0.02 2.05 -1.29; H 1.63 1.59 -0.91; H 2.21 -0.92 -0.54; H 1.10 -2.27 -0.16; Si -1.15 -1.59 1.67; H 1.48 -1.17 1.80; H 1.54 -1.93 -1.80; H -1.96 -1.64 -1.97; H -0.34 -3.53 0.25; H -0.18 -2.39 -2.98; H 1.09 1.73 -3.51; H 2.42 -3.48 0.93; H 2.23 -1.83 -3.28; H 0.51 0.41 -4.52", "rates": {"25 °C": {"log10_prefactor_per_s": 13.3, "log10_rate_once_there_per_s": -13.7, "log10_rate_at_1_bar_per_s": -13.7, "its_range_over_the_methods": [-15.1, -12.3], "free_energy_of_reaction_eV": -1.83}, "400 °C": {"log10_prefactor_per_s": 12.5, "log10_rate_once_there_per_s": 0.5, "log10_rate_at_1_bar_per_s": -2.3, "its_range_over_the_methods": [-3.5, -2.1], "free_energy_of_reaction_eV": -1.83}, "900 °C": {"log10_prefactor_per_s": 12.3, "log10_rate_once_there_per_s": 5.4, "log10_rate_at_1_bar_per_s": 1.2, "its_range_over_the_methods": [0.5, 1.3], "free_energy_of_reaction_eV": -1.8}}}}, {"cell": 2, "atoms_M_and_X": [3, 84], "chosen_for": "being typical", "outcome": "The path has one saddle.", "over_the_free_gas_and_the_bare_film_eV": {"before the top": {"r²SCAN+rVV10": -0.37, "r²SCAN": -0.21, "rev-vdW-DF2": -0.27, "PBE0-D3(BJ)": -0.24}, "top": {"r²SCAN+rVV10": 1.68, "r²SCAN": 1.84, "rev-vdW-DF2": 1.58, "PBE0-D3(BJ)": 1.87}, "products": {"r²SCAN+rVV10": -1.72, "r²SCAN": -1.88, "rev-vdW-DF2": -1.58, "PBE0-D3(BJ)": -1.51}}, "barrier_eV": {"r²SCAN+rVV10": 2.05, "r²SCAN": 2.05, "rev-vdW-DF2": 1.85, "PBE0-D3(BJ)": 2.12}, "r²SCAN+rVV10": {"zero-point_energies_to_add_eV": {"before the top": 0.06, "top": -0.04, "products": 0.03}, "top's_imaginary_wavenumber_with_the_rest_of_the_film_held_per_cm": 589, "bare_film": {"M's_neighbours_Å": "C 1.86, C 1.88, C 1.88, C 1.90", "X's_neighbours_Å": "H 1.09, H 1.10, H 1.10, Si 1.88", "angles_at_X_from_M_degrees": [106, 108, 120], "distances_Å": {"M–X": 1.88}, "Bader_charges": {"M": 2.78, "X": -0.73}, "gap_at_Γ_eV": {"r²SCAN+rVV10": 3.07, "PBE0-D3(BJ)": 4.47}}, "before the top": {"distances_Å": {"M–X": 1.88, "M–Y": 3.59, "Y–H": 0.96, "X–H": 2.97}, "Bader_charges": {"M": 2.78, "X": -0.72, "Y": -0.78, "H": 0.71}, "Y's_neighbours_Å": "H 0.96", "gap_at_Γ_eV": {"r²SCAN+rVV10": 3.09, "PBE0-D3(BJ)": 4.46}}, "top": {"distances_Å": {"M–X": 2.38, "M–Y": 2.38, "Y–H": 1.3, "X–H": 1.24}, "Bader_charges": {"M": 2.7, "X": -0.44, "Y": -0.78, "H": 0.33}, "gap_at_Γ_eV": {"r²SCAN+rVV10": 2.8, "PBE0-D3(BJ)": 4.2}}, "products": {"distances_Å": {"M–Y": 1.63}, "Bader_charges": {"M": 2.93, "Y": -0.87}, "Y's_neighbours_Å": "Si 1.63", "gap_at_Γ_eV": {"r²SCAN+rVV10": 3.04, "PBE0-D3(BJ)": 4.46}}, "rates": {"25 °C": {"log10_prefactor_per_s": 14.4, "log10_rate_once_there_per_s": -20.2, "log10_rate_at_1_bar_per_s": -21.5, "its_range_over_the_methods": [-24.8, -19.9], "free_energy_of_reaction_eV": -1.7}, "400 °C": {"log10_prefactor_per_s": 13.6, "log10_rate_once_there_per_s": -1.8, "log10_rate_at_1_bar_per_s": -6.1, "its_range_over_the_methods": [-7.6, -5.4], "free_energy_of_reaction_eV": -1.68}, "900 °C": {"log10_prefactor_per_s": 13.3, "log10_rate_once_there_per_s": 4.5, "log10_rate_at_1_bar_per_s": -0.8, "its_range_over_the_methods": [-1.6, -0.4], "free_energy_of_reaction_eV": -1.63}}}}, {"cell": 2, "atoms_M_and_X": [36, 83], "chosen_for": "being typical", "outcome": "The path has one saddle. The barrier counts from another minimum of the molecule's, which lies 0.21 eV under the path's start.", "over_the_free_gas_and_the_bare_film_eV": {"before the top": {"r²SCAN+rVV10": 0.12, "r²SCAN": 0.28, "rev-vdW-DF2": 0.27, "PBE0-D3(BJ)": 0.23}, "top": {"r²SCAN+rVV10": 1.46, "r²SCAN": 1.63, "rev-vdW-DF2": 1.46, "PBE0-D3(BJ)": 1.66}, "products": {"r²SCAN+rVV10": -1.73, "r²SCAN": -1.91, "rev-vdW-DF2": -1.6, "PBE0-D3(BJ)": -1.52}}, "barrier_eV": {"r²SCAN+rVV10": 1.34, "r²SCAN": 1.35, "rev-vdW-DF2": 1.18, "PBE0-D3(BJ)": 1.43}, "r²SCAN+rVV10": {"zero-point_energies_to_add_eV": {"before the top": 0.07, "top": 0.0, "products": 0.03}, "top's_imaginary_wavenumber_with_the_rest_of_the_film_held_per_cm": 295, "bare_film": {"M's_neighbours_Å": "H 1.48, C 1.84, C 1.88, C 1.90", "X's_neighbours_Å": "H 1.09, H 1.10, H 1.10, Si 1.88", "angles_at_X_from_M_degrees": [109, 111, 115], "distances_Å": {"M–X": 1.88}, "Bader_charges": {"M": 2.74, "X": -0.74}, "gap_at_Γ_eV": {"r²SCAN+rVV10": 3.07, "PBE0-D3(BJ)": 4.47}}, "before the top": {"distances_Å": {"M–X": 1.88, "M–Y": 3.3, "Y–H": 0.97, "X–H": 3.96}, "Bader_charges": {"M": 2.74, "X": -0.76, "Y": -0.8, "H": 0.7}, "Y's_neighbours_Å": "H 0.97", "gap_at_Γ_eV": {"r²SCAN+rVV10": 3.12, "PBE0-D3(BJ)": 4.49}}, "top": {"distances_Å": {"M–X": 2.32, "M–Y": 2.57, "Y–H": 1.46, "X–H": 1.19}, "Bader_charges": {"M": 2.68, "X": -0.4, "Y": -0.8, "H": 0.19}, "gap_at_Γ_eV": {"r²SCAN+rVV10": 2.74, "PBE0-D3(BJ)": 4.13}}, "products": {"distances_Å": {"M–Y": 1.63}, "Bader_charges": {"M": 2.88, "Y": -0.87}, "Y's_neighbours_Å": "Si 1.63", "gap_at_Γ_eV": {"r²SCAN+rVV10": 3.06, "PBE0-D3(BJ)": 4.44}}, "rates": {"25 °C": {"log10_prefactor_per_s": 14.1, "log10_rate_once_there_per_s": -8.6, "log10_rate_at_1_bar_per_s": -18.6, "its_range_over_the_methods": [-22.0, -18.6], "free_energy_of_reaction_eV": -1.71}, "400 °C": {"log10_prefactor_per_s": 13.6, "log10_rate_once_there_per_s": 3.6, "log10_rate_at_1_bar_per_s": -5.0, "its_range_over_the_methods": [-6.4, -4.9], "free_energy_of_reaction_eV": -1.69}, "900 °C": {"log10_prefactor_per_s": 13.5, "log10_rate_once_there_per_s": 7.7, "log10_rate_at_1_bar_per_s": -0.2, "its_range_over_the_methods": [-1.0, -0.2], "free_energy_of_reaction_eV": -1.63}}}}, {"cell": 3, "atoms_M_and_X": [36, 84], "chosen_for": "low products", "outcome": "The path has one saddle.", "over_the_free_gas_and_the_bare_film_eV": {"before the top": {"r²SCAN+rVV10": -0.45, "r²SCAN": -0.31, "rev-vdW-DF2": -0.38, "PBE0-D3(BJ)": -0.36}, "top": {"r²SCAN+rVV10": 1.42, "r²SCAN": 1.58, "rev-vdW-DF2": 1.42, "PBE0-D3(BJ)": 1.64}, "products": {"r²SCAN+rVV10": -1.87, "r²SCAN": -2.02, "rev-vdW-DF2": -1.72, "PBE0-D3(BJ)": -1.68}}, "barrier_eV": {"r²SCAN+rVV10": 1.87, "r²SCAN": 1.89, "rev-vdW-DF2": 1.8, "PBE0-D3(BJ)": 2.0}, "r²SCAN+rVV10": {"zero-point_energies_to_add_eV": {"before the top": 0.05, "top": -0.02, "products": 0.03}, "top's_imaginary_wavenumber_with_the_rest_of_the_film_held_per_cm": 592, "bare_film": {"M's_neighbours_Å": "C 1.84, C 1.87, C 1.88, C 1.89", "X's_neighbours_Å": "H 1.09, H 1.10, H 1.10, Si 1.89", "angles_at_X_from_M_degrees": [104, 109, 122], "distances_Å": {"M–X": 1.89}, "Bader_charges": {"M": 2.79, "X": -0.72}, "gap_at_Γ_eV": {"r²SCAN+rVV10": 2.92, "PBE0-D3(BJ)": 4.32}}, "before the top": {"distances_Å": {"M–X": 1.89, "M–Y": 4.81, "Y–H": 0.96, "X–H": 3.39}, "Bader_charges": {"M": 2.79, "X": -0.7, "Y": -0.78, "H": 0.71}, "Y's_neighbours_Å": "H 0.96", "gap_at_Γ_eV": {"r²SCAN+rVV10": 2.92, "PBE0-D3(BJ)": 4.32}}, "top": {"distances_Å": {"M–X": 2.32, "M–Y": 2.32, "Y–H": 1.26, "X–H": 1.25}, "Bader_charges": {"M": 2.72, "X": -0.47, "Y": -0.78, "H": 0.37}, "gap_at_Γ_eV": {"r²SCAN+rVV10": 2.87, "PBE0-D3(BJ)": 4.27}}, "products": {"distances_Å": {"M–Y": 1.63}, "Bader_charges": {"M": 2.94, "Y": -0.87}, "Y's_neighbours_Å": "Si 1.63", "gap_at_Γ_eV": {"r²SCAN+rVV10": 2.93, "PBE0-D3(BJ)": 4.32}}, "atoms_about_M_at_the_top_Å": "Si(M) 0.00 0.00 0.00; C 1.04 -0.07 -1.47; C 1.01 0.00 1.55; C -0.91 1.63 0.22; H(H) -0.74 -1.69 -0.47; H -0.07 2.30 -0.09; F(Y) 0.27 -2.30 -0.02; C(X) -1.70 -1.16 -1.07; H 1.79 -0.84 -1.25; H -1.93 -0.16 -1.41; H 0.51 -0.42 -2.37; H -1.65 1.81 -0.57; H -1.83 -1.65 1.50; Si -0.42 -0.07 2.87; H -1.46 -1.74 -1.98; H -2.57 -1.60 -0.58; Si 2.06 -1.44 2.03; H -1.81 1.51 -2.42; H 0.20 -2.98 1.89; H 3.00 -1.72 0.91; H -3.78 0.07 -0.68; C 1.11 -2.99 2.49; H 1.81 -2.83 -2.43; H 1.26 -4.72 -0.25; H -3.84 -2.10 -2.87", "rates": {"25 °C": {"log10_prefactor_per_s": 13.3, "log10_rate_once_there_per_s": -18.4, "log10_rate_at_1_bar_per_s": -18.5, "its_range_over_the_methods": [-21.5, -17.8], "free_energy_of_reaction_eV": -1.84}, "400 °C": {"log10_prefactor_per_s": 12.5, "log10_rate_once_there_per_s": -1.5, "log10_rate_at_1_bar_per_s": -4.8, "its_range_over_the_methods": [-6.4, -4.8], "free_energy_of_reaction_eV": -1.82}, "900 °C": {"log10_prefactor_per_s": 12.3, "log10_rate_once_there_per_s": 4.2, "log10_rate_at_1_bar_per_s": -0.2, "its_range_over_the_methods": [-1.2, -0.2], "free_energy_of_reaction_eV": -1.76}}}}, {"cell": 5, "atoms_M_and_X": [20, 83], "chosen_for": "a low top", "outcome": "The path has one saddle. The barrier counts from another minimum of the molecule's, which lies 0.07 eV under the path's start.", "over_the_free_gas_and_the_bare_film_eV": {"top": {"r²SCAN+rVV10": 1.19, "r²SCAN": 1.34, "rev-vdW-DF2": 1.17, "PBE0-D3(BJ)": 1.35}, "products": {"r²SCAN+rVV10": -1.69, "r²SCAN": -1.84, "rev-vdW-DF2": -1.63, "PBE0-D3(BJ)": -1.46}}, "r²SCAN+rVV10": {"zero-point_energies_to_add_eV": {"before the top": 0.05, "top": -0.04, "products": 0.02}, "top's_imaginary_wavenumber_with_the_rest_of_the_film_held_per_cm": 755, "bare_film": {"M's_neighbours_Å": "C 1.86, C 1.88, Si 2.28, Si 2.39", "X's_neighbours_Å": "H 1.09, H 1.09, H 1.10, Si 1.88", "angles_at_X_from_M_degrees": [108, 109, 114], "distances_Å": {"M–X": 1.88}, "Bader_charges": {"M": 1.65, "X": -0.69}, "gap_at_Γ_eV": {"r²SCAN+rVV10": 2.84, "PBE0-D3(BJ)": 4.35}}, "before the top": {"distances_Å": {"M–X": 1.88, "M–Y": 5.42, "Y–H": 0.95, "X–H": 4.97}, "Bader_charges": {"M": 1.65, "X": -0.64, "Y": -0.8, "H": 0.73}, "Y's_neighbours_Å": "H 0.95", "gap_at_Γ_eV": {"r²SCAN+rVV10": 2.79, "PBE0-D3(BJ)": 4.3}}, "top": {"distances_Å": {"M–X": 2.18, "M–Y": 2.2, "Y–H": 1.24, "X–H": 1.31}, "Bader_charges": {"M": 1.07, "X": -0.59, "Y": -0.78, "H": 0.41}, "gap_at_Γ_eV": {"r²SCAN+rVV10": 2.87, "PBE0-D3(BJ)": 4.37}}, "products": {"distances_Å": {"M–Y": 1.64}, "Bader_charges": {"M": 1.28, "Y": -0.88}, "Y's_neighbours_Å": "Si 1.64", "gap_at_Γ_eV": {"r²SCAN+rVV10": 2.95, "PBE0-D3(BJ)": 4.44}}, "rates": {"25 °C": {"log10_prefactor_per_s": 13.8, "its_range_over_the_methods": [-16.3, -13.2], "free_energy_of_reaction_eV": -1.69}, "400 °C": {"log10_prefactor_per_s": 12.9, "log10_rate_at_1_bar_per_s": -2.8, "its_range_over_the_methods": [-4.0, -2.6], "free_energy_of_reaction_eV": -1.69}, "900 °C": {"log10_prefactor_per_s": 12.6, "log10_rate_at_1_bar_per_s": 1.0, "its_range_over_the_methods": [0.3, 1.1], "free_energy_of_reaction_eV": -1.66}}}}, {"cell": 5, "atoms_M_and_X": [27, 84], "chosen_for": "being typical", "outcome": "The path has one saddle. The barrier counts from another minimum of the molecule's, which lies 0.03 eV under the path's start.", "over_the_free_gas_and_the_bare_film_eV": {"before the top": {"r²SCAN+rVV10": -0.09, "r²SCAN": 0.05, "rev-vdW-DF2": 0.04, "PBE0-D3(BJ)": -0.02}, "top": {"r²SCAN+rVV10": 1.61, "r²SCAN": 1.77, "rev-vdW-DF2": 1.6, "PBE0-D3(BJ)": 1.8}, "products": {"r²SCAN+rVV10": -1.64, "r²SCAN": -1.8, "rev-vdW-DF2": -1.51, "PBE0-D3(BJ)": -1.42}}, "barrier_eV": {"r²SCAN+rVV10": 1.7, "r²SCAN": 1.72, "rev-vdW-DF2": 1.56, "PBE0-D3(BJ)": 1.82}, "r²SCAN+rVV10": {"zero-point_energies_to_add_eV": {"before the top": 0.07, "top": 0.04, "products": 0.04}, "top's_imaginary_wavenumber_with_the_rest_of_the_film_held_per_cm": 129, "bare_film": {"M's_neighbours_Å": "C 1.86, C 1.86, C 1.90, C 1.92", "X's_neighbours_Å": "H 1.09, H 1.10, H 1.10, Si 1.86", "angles_at_X_from_M_degrees": [107, 113, 114], "distances_Å": {"M–X": 1.86}, "Bader_charges": {"M": 2.75, "X": -0.76}, "gap_at_Γ_eV": {"r²SCAN+rVV10": 2.84, "PBE0-D3(BJ)": 4.35}}, "before the top": {"distances_Å": {"M–X": 1.86, "M–Y": 4.5, "Y–H": 0.96, "X–H": 2.83}, "Bader_charges": {"M": 2.75, "X": -0.74, "Y": -0.8, "H": 0.72}, "Y's_neighbours_Å": "H 0.96", "gap_at_Γ_eV": {"r²SCAN+rVV10": 2.86, "PBE0-D3(BJ)": 4.36}}, "top": {"distances_Å": {"M–X": 2.39, "M–Y": 2.78, "Y–H": 1.72, "X–H": 1.13}, "Bader_charges": {"M": 2.59, "X": -0.29, "Y": -0.86, "H": 0.05}, "other_bonds_changed": {"made": {"Si–F(Y)": 1}}, "gap_at_Γ_eV": {"r²SCAN+rVV10": 2.8, "PBE0-D3(BJ)": 4.27}}, "products": {"distances_Å": {"M–Y": 1.62}, "Bader_charges": {"M": 2.9, "Y": -0.87}, "Y's_neighbours_Å": "Si 1.62", "gap_at_Γ_eV": {"r²SCAN+rVV10": 2.89, "PBE0-D3(BJ)": 4.39}}, "rates": {"25 °C": {"log10_prefactor_per_s": 12.8, "log10_rate_once_there_per_s": -16.1, "log10_rate_at_1_bar_per_s": -22.2, "its_range_over_the_methods": [-25.4, -22.0], "free_energy_of_reaction_eV": -1.61}, "400 °C": {"log10_prefactor_per_s": 12.7, "log10_rate_once_there_per_s": -0.1, "log10_rate_at_1_bar_per_s": -6.7, "its_range_over_the_methods": [-8.1, -6.6], "free_energy_of_reaction_eV": -1.59}, "900 °C": {"log10_prefactor_per_s": 12.6, "log10_rate_once_there_per_s": 5.3, "log10_rate_at_1_bar_per_s": -1.4, "its_range_over_the_methods": [-2.2, -1.3], "free_energy_of_reaction_eV": -1.52}}}}], "run_times": ["r²SCAN+rVV10 relaxation of the film alone, in VASP, 5 runs (144 atoms): 176 to 213 s each on 16 vCPUs (AMD EPYC, Intel Xeon).", "a search for the reaction's paths with the learned potential PET-MAD and D3(BJ), 5 runs (146 atoms): 608 to 1,423 s each on 8 vCPUs (AMD EPYC, Intel Xeon).", "r²SCAN+rVV10 search for the saddle and its two sides, in VASP, with the learned potential PET-MAD choosing the steps, 6 runs (146 atoms): 1,831 to 2,748 s each on 16 vCPUs (AMD EPYC).", "r²SCAN+rVV10 relaxation of the products, in VASP, with the learned potential PET-MAD choosing the steps, 12 runs (141 atoms): 124 to 381 s each on 16 vCPUs (AMD EPYC, Intel Xeon).", "r²SCAN+rVV10 relaxation of the film once the gas is taken out, in VASP, with the learned potential PET-MAD choosing the steps, 6 runs (144 atoms): 196 to 560 s each on 16 vCPUs (AMD EPYC, Intel Xeon).", "a search for the molecule's other poses with the learned potential PET-MAD and D3(BJ), 6 runs (146 atoms): 80 to 154 s each on 4 vCPUs (AMD EPYC).", "single points in r²SCAN+rVV10, then rev-vdW-DF2, then r²SCAN, then PBE0-D3(BJ), in VASP, 24 runs (2 to 146 atoms): 166 to 1,533 s each on 16 vCPUs (AMD EPYC, Intel Xeon).", "r²SCAN+rVV10 vibrations of the reacting atoms, by finite differences, in VASP, 24 runs (141 to 146 atoms): 434 to 2,729 s each on 16 vCPUs (AMD EPYC, Intel Xeon).", "r²SCAN+rVV10 single points with no spin, opposed spins and as a triplet, in VASP, 12 runs (141 to 146 atoms): 408 to 934 s each on 16 vCPUs (AMD EPYC, Intel Xeon).", "r²SCAN+rVV10 relaxation of the intact molecule, in VASP, with the learned potential PET-MAD choosing the steps (146 atoms): 138 s on 16 vCPUs (AMD EPYC).", "r²SCAN+rVV10 relaxation and vibrations of the free gas, in VASP, 2 runs (2 to 5 atoms): 341 to 632 s each on 16 vCPUs (Intel Xeon)."]}